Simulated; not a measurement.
{"formula": "CaZn11", "space_group": "I4_1/amd", "property": "shifts of the vibrations at Γ with pressure", "method": {"name": "harmonic modes at Γ, from force constants by perturbation theory in r²SCAN, in cells with 2% less and more volume, with the shape and atoms relaxed", "program": "The DFT code, with our own scripts for the modes and their slopes", "known_error": "In our only test on a metal, Sb, the slope was nearly twice the measured one, while in 14 insulators without moments, half of 62 measured slopes, all under 10 cm⁻¹ per GPa, were met within 0.4."}, "notes": ["A Grüneisen parameter is −d ln ν/d ln V, and a slope is that times the frequency over the bulk modulus, both at zero pressure and 0 K.", "In our tests, two codes' Grüneisen parameters differed by up to 0.15 for lines above 170 cm⁻¹, and mostly by up to 0.4 for those from 90 to 150, and none under 90 was compared. For a line near 90 cm⁻¹ that pressure softens fast, they were −5.9 and −4.4.", "In our tests on 20 non-magnetic metals in r²SCAN, 1.5 times the k-points along each axis changed the highest line's Grüneisen parameter by 3% or less in 18, and by 10 and 14% in the other two.", "The k-points can move a metal's low modes far: in our tests a denser mesh raised one by half in one metal, and made a large imaginary one real in another."], "caution": "Some of these results are doubtful; see the notes after them.", "structure": {"origin_choice": 2, "cell": {"a": 10.511, "c": 6.728}, "sites": [["Ca", "4a", 0, 0.75, 0.125], ["Zn", "4b", 0, 0.25, 0.375], ["Zn", "8d", 0, 0, 0.5], ["Zn", "32i", 0.1217, 0.0441, 0.1792]], "relaxed_in": "r²SCAN", "starting_structure": "a calculated one from the Materials Project"}, "values": {"highest_mode_slope_cm-1_per_GPa": 5.1, "highest_mode_gruneisen_parameter": 1.85, "least_gruneisen_parameter_of_modes_from_50_cm-1": 1.3, "modes": [{"frequency_cm-1": 52, "symmetry": "A2u", "allowed_in": "infrared", "gruneisen_parameter": 2.5, "slope_cm-1_per_GPa": 1.6, "kinetic_energy_and_motion": "Zn 98%"}, {"frequency_cm-1": 74, "symmetry": "B1u", "allowed_in": "neither Raman nor infrared", "gruneisen_parameter": 1.7, "slope_cm-1_per_GPa": 1.5, "kinetic_energy_and_motion": "Zn 100%"}, {"frequency_cm-1": 75, "symmetry": "B2u", "allowed_in": "neither Raman nor infrared", "gruneisen_parameter": 1.9, "slope_cm-1_per_GPa": 1.7, "kinetic_energy_and_motion": "Zn 100%"}, {"frequency_cm-1": 77, "symmetry": "Eu", "allowed_in": "infrared", "gruneisen_parameter": 2.1, "slope_cm-1_per_GPa": 1.9, "kinetic_energy_and_motion": "Zn 99%"}, {"frequency_cm-1": 81, "symmetry": "A2g", "allowed_in": "neither Raman nor infrared", "gruneisen_parameter": 1.3, "slope_cm-1_per_GPa": 1.3, "kinetic_energy_and_motion": "Zn 100%"}, {"frequency_cm-1": 84, "symmetry": "B1g", "allowed_in": "Raman", "gruneisen_parameter": 2.4, "slope_cm-1_per_GPa": 2.4, "kinetic_energy_and_motion": "Zn 96%"}, {"frequency_cm-1": 85, "symmetry": "B2g", "allowed_in": "Raman", "gruneisen_parameter": 1.5, "slope_cm-1_per_GPa": 1.5, "kinetic_energy_and_motion": "Zn 100%"}, {"frequency_cm-1": 87, "symmetry": "Eu", "allowed_in": "infrared", "gruneisen_parameter": 1.6, "slope_cm-1_per_GPa": 1.6, "kinetic_energy_and_motion": "Zn 97%"}, {"frequency_cm-1": 92, "symmetry": "A2u", "allowed_in": "infrared", "gruneisen_parameter": 2.1, "slope_cm-1_per_GPa": 2.3, "kinetic_energy_and_motion": "Zn 100%"}, {"frequency_cm-1": 95, "symmetry": "Eg", "allowed_in": "Raman", "gruneisen_parameter": 1.6, "slope_cm-1_per_GPa": 1.8, "kinetic_energy_and_motion": "Zn 100%"}, {"frequency_cm-1": 98, "symmetry": "Eg", "allowed_in": "Raman", "gruneisen_parameter": 2.1, "slope_cm-1_per_GPa": 2.5, "kinetic_energy_and_motion": "Zn 96%"}, {"frequency_cm-1": 101, "symmetry": "A2g", "allowed_in": "neither Raman nor infrared", "gruneisen_parameter": 1.8, "slope_cm-1_per_GPa": 2.2, "kinetic_energy_and_motion": "Zn 100%"}, {"frequency_cm-1": 104, "symmetry": "B1u", "allowed_in": "neither Raman nor infrared", "gruneisen_parameter": 1.8, "slope_cm-1_per_GPa": 2.2, "kinetic_energy_and_motion": "Zn 100%"}, {"frequency_cm-1": 109, "symmetry": "Eu", "allowed_in": "infrared", "gruneisen_parameter": 2.4, "slope_cm-1_per_GPa": 3.1, "kinetic_energy_and_motion": "Zn 100%"}, {"frequency_cm-1": 111, "symmetry": "B2u", "allowed_in": "neither Raman nor infrared", "gruneisen_parameter": 1.7, "slope_cm-1_per_GPa": 2.3, "kinetic_energy_and_motion": "Zn 100%"}, {"frequency_cm-1": 112, "symmetry": "A1u", "allowed_in": "neither Raman nor infrared", "gruneisen_parameter": 1.5, "slope_cm-1_per_GPa": 2.0, "kinetic_energy_and_motion": "Zn 100%"}, {"frequency_cm-1": 116, "symmetry": "A1g", "allowed_in": "Raman", "gruneisen_parameter": 1.7, "slope_cm-1_per_GPa": 2.4, "kinetic_energy_and_motion": "Zn 100%"}, {"frequency_cm-1": 117, "symmetry": "Eg", "allowed_in": "Raman", "gruneisen_parameter": 2.3, "slope_cm-1_per_GPa": 3.2, "kinetic_energy_and_motion": "Zn 82%, Ca 18%"}, {"frequency_cm-1": 118, "symmetry": "B1g", "allowed_in": "Raman", "gruneisen_parameter": 2.1, "slope_cm-1_per_GPa": 3.0, "kinetic_energy_and_motion": "Zn 84%, Ca 16%"}, {"frequency_cm-1": 123, "symmetry": "Eu", "allowed_in": "infrared", "gruneisen_parameter": 1.9, "slope_cm-1_per_GPa": 2.8, "kinetic_energy_and_motion": "Zn 100%"}, {"frequency_cm-1": 124, "symmetry": "Eg", "allowed_in": "Raman", "gruneisen_parameter": 2.0, "slope_cm-1_per_GPa": 2.9, "kinetic_energy_and_motion": "Zn 99%"}, {"frequency_cm-1": 125, "symmetry": "B2g", "allowed_in": "Raman", "gruneisen_parameter": 2.1, "slope_cm-1_per_GPa": 3.1, "kinetic_energy_and_motion": "Zn 100%"}, {"frequency_cm-1": 126, "symmetry": "A2g", "allowed_in": "neither Raman nor infrared", "gruneisen_parameter": 1.7, "slope_cm-1_per_GPa": 2.5, "kinetic_energy_and_motion": "Zn 100%"}, {"frequency_cm-1": 128, "symmetry": "A2u", "allowed_in": "infrared", "gruneisen_parameter": 2.3, "slope_cm-1_per_GPa": 3.5, "kinetic_energy_and_motion": "Zn 91%"}, {"frequency_cm-1": 129, "symmetry": "A1u", "allowed_in": "neither Raman nor infrared", "gruneisen_parameter": 1.9, "slope_cm-1_per_GPa": 2.8, "kinetic_energy_and_motion": "Zn 100%"}, {"frequency_cm-1": 139, "symmetry": "Eg", "allowed_in": "Raman", "gruneisen_parameter": 2.2, "slope_cm-1_per_GPa": 3.6, "kinetic_energy_and_motion": "Zn 78%, Ca 22%"}, {"frequency_cm-1": 144, "symmetry": "B2u", "allowed_in": "neither Raman nor infrared", "gruneisen_parameter": 2.3, "slope_cm-1_per_GPa": 4.0, "kinetic_energy_and_motion": "Zn 100%"}, {"frequency_cm-1": 144, "symmetry": "Eu", "allowed_in": "infrared", "gruneisen_parameter": 2.2, "slope_cm-1_per_GPa": 3.8, "kinetic_energy_and_motion": "Zn 100%"}, {"frequency_cm-1": 147, "symmetry": "A2u", "allowed_in": "infrared", "gruneisen_parameter": 2.3, "slope_cm-1_per_GPa": 4.0, "kinetic_energy_and_motion": "Zn 98%"}, {"frequency_cm-1": 151, "symmetry": "Eu", "allowed_in": "infrared", "gruneisen_parameter": 2.1, "slope_cm-1_per_GPa": 3.8, "kinetic_energy_and_motion": "Ca 75%, Zn 25%"}, {"frequency_cm-1": 159, "symmetry": "B1g", "allowed_in": "Raman", "gruneisen_parameter": 2.1, "slope_cm-1_per_GPa": 4.0, "kinetic_energy_and_motion": "Zn 72%, Ca 28%"}, {"frequency_cm-1": 160, "symmetry": "Eg", "allowed_in": "Raman", "gruneisen_parameter": 1.9, "slope_cm-1_per_GPa": 3.6, "kinetic_energy_and_motion": "Zn 82%, Ca 18%"}, {"frequency_cm-1": 161, "symmetry": "Eu", "allowed_in": "infrared", "gruneisen_parameter": 2.3, "slope_cm-1_per_GPa": 4.3, "kinetic_energy_and_motion": "Zn 99%"}, {"frequency_cm-1": 168, "symmetry": "B2u", "allowed_in": "neither Raman nor infrared", "gruneisen_parameter": 2.1, "slope_cm-1_per_GPa": 4.2, "kinetic_energy_and_motion": "Zn 100%"}, {"frequency_cm-1": 169, "symmetry": "B1u", "allowed_in": "neither Raman nor infrared", "gruneisen_parameter": 2.1, "slope_cm-1_per_GPa": 4.1, "kinetic_energy_and_motion": "Zn 100%"}, {"frequency_cm-1": 173, "symmetry": "A2u", "allowed_in": "infrared", "gruneisen_parameter": 2.09, "slope_cm-1_per_GPa": 4.3, "kinetic_energy_and_motion": "Ca 80%, Zn 20%"}, {"frequency_cm-1": 174, "symmetry": "B2g", "allowed_in": "Raman", "gruneisen_parameter": 1.86, "slope_cm-1_per_GPa": 3.8, "kinetic_energy_and_motion": "Zn 100%"}, {"frequency_cm-1": 176, "symmetry": "B1g", "allowed_in": "Raman", "gruneisen_parameter": 2.09, "slope_cm-1_per_GPa": 4.4, "kinetic_energy_and_motion": "Zn 55%, Ca 45%"}, {"frequency_cm-1": 177, "symmetry": "Eg", "allowed_in": "Raman", "gruneisen_parameter": 2.14, "slope_cm-1_per_GPa": 4.5, "kinetic_energy_and_motion": "Zn 64%, Ca 36%"}, {"frequency_cm-1": 177, "symmetry": "A1u", "allowed_in": "neither Raman nor infrared", "gruneisen_parameter": 1.86, "slope_cm-1_per_GPa": 3.9, "kinetic_energy_and_motion": "Zn 100%"}, {"frequency_cm-1": 179, "symmetry": "A1g", "allowed_in": "Raman", "gruneisen_parameter": 2.13, "slope_cm-1_per_GPa": 4.5, "kinetic_energy_and_motion": "Zn 100%"}, {"frequency_cm-1": 189, "symmetry": "Eu", "allowed_in": "infrared", "gruneisen_parameter": 1.97, "slope_cm-1_per_GPa": 4.4, "kinetic_energy_and_motion": "Zn 85%"}, {"frequency_cm-1": 207, "symmetry": "Eg", "allowed_in": "Raman", "gruneisen_parameter": 1.95, "slope_cm-1_per_GPa": 4.8, "kinetic_energy_and_motion": "Zn 99%"}, {"frequency_cm-1": 209, "symmetry": "B1g", "allowed_in": "Raman", "gruneisen_parameter": 1.87, "slope_cm-1_per_GPa": 4.6, "kinetic_energy_and_motion": "Zn 93%"}, {"frequency_cm-1": 211, "symmetry": "A2u", "allowed_in": "infrared", "gruneisen_parameter": 1.83, "slope_cm-1_per_GPa": 4.6, "kinetic_energy_and_motion": "Zn 98%"}, {"frequency_cm-1": 212, "symmetry": "A1g", "allowed_in": "Raman", "gruneisen_parameter": 2.01, "slope_cm-1_per_GPa": 5.0, "kinetic_energy_and_motion": "Zn 100%"}, {"frequency_cm-1": 216, "symmetry": "Eu", "allowed_in": "infrared", "gruneisen_parameter": 1.84, "slope_cm-1_per_GPa": 4.7, "kinetic_energy_and_motion": "Zn 100%"}, {"frequency_cm-1": 223, "symmetry": "A1u", "allowed_in": "neither Raman nor infrared", "gruneisen_parameter": 1.88, "slope_cm-1_per_GPa": 4.9, "kinetic_energy_and_motion": "Zn 100%"}, {"frequency_cm-1": 227, "symmetry": "B1u", "allowed_in": "neither Raman nor infrared", "gruneisen_parameter": 1.81, "slope_cm-1_per_GPa": 4.8, "kinetic_energy_and_motion": "Zn 100%"}, {"frequency_cm-1": 232, "symmetry": "Eu", "allowed_in": "infrared", "gruneisen_parameter": 1.88, "slope_cm-1_per_GPa": 5.2, "kinetic_energy_and_motion": "Zn 100%"}, {"frequency_cm-1": 232, "symmetry": "B2u", "allowed_in": "neither Raman nor infrared", "gruneisen_parameter": 1.85, "slope_cm-1_per_GPa": 5.1, "kinetic_energy_and_motion": "Zn 100%"}], "bulk_modulus_GPa": 85, "percent_change_of_axes_for_1_percent_of_volume": {"a": 0.34, "c": 0.32}}, "ground_state": {"method": "r²SCAN", "program": "dft", "energy_above_hull_meV_per_atom": 3, "magnetic_order": "none"}, "notes_on_the_results": {"notes": ["If it's really a metal, free electrons largely hide the infrared lines.", "A separate calculation of its harmonic spectrum, by frozen waves, found no imaginary mode at its own wavevectors."]}, "run_times": {"this_property": ["r²SCAN relaxation in a fixed cell, 7 runs (24 atoms, 256 k-points): from 25 s (2 steps) to 41 s (3 steps) on 16 vCPUs (AMD EPYC), summing to 3.5 min.", "r²SCAN DFPT Γ-point phonons with their ground state, 3 runs (24 atoms, 256 k-points): 43 min to 1.9 h each on 16 vCPUs (AMD EPYC), summing to 3.7 h.", "Together these used 60 vCPU-hours."]}}